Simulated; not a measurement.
{"formula": "NaBaP3O9", "space_group": "P2_12_12_1", "property": "point defect", "of": {"defect": "interstitial Na"}, "method": {"name": "r²SCAN supercell at one k-point, searched from several starting structures in PBEsol, corrected for its size, and set against HSE06's band edges", "program": "VASP 6.6.1, with our DFT code for the band edges and the permittivity, and pydefect 0.10.1 for the correction"}, "notes": ["Charges from +1 to −1 were calculated, in a supercell of 112 atoms whose images lie 11.5 Å apart. There, at one mean-value k-point, away from Γ, VASP relaxed six defect structures with PBEsol, and then, with r²SCAN, the best at each charge that the defect held. A relaxation stops, often at its first step in the second functional, once it is predicted to gain under 4 meV more in the first or 8 meV in the second, and that gain is counted. One that runs out of steps may have up to 50 meV left. The size correction (after Kumagai and Oba) uses a static permittivity of 5.9 to 6.4 by axis.", "Only its likeliest places were calculated, so a lower one may have been missed. Only the nearest neighbours are listed, so longer bonds may be left out. HSE06 often makes so wide a gap too narrow, by a few tenths of an eV or, in the widest, by over 2 eV, so levels may lie further from one edge or both than is given, and one just inside the true gap may be missed. The edges' error also passes into the formation energies of charged states, and of those with a shallow or localised carrier.", "The remaining notes are on the crystal's structure and ground state.", "The gap in r²SCAN is typically 20 to 30% too narrow, by our tests."], "caution": "Some of these results are doubtful; see the notes after them.", "structure": {"cell": {"a": 5.773, "b": 11.09, "c": 12.32}, "sites": [["Na", "4a", 0.102, 0.0245, 0.3647], ["Ba", "4a", 0.0965, 0.3925, 0.4176], ["P", "4a", 0.09, 0.2996, 0.6854], ["P", "4a", 0.1022, 0.6512, 0.6438], ["P", "4a", 0.115, 0.9121, 0.6292], ["O", "4a", 0.0106, 0.0611, 0.9275], ["O", "4a", 0.0218, 0.999, 0.5481], ["O", "4a", 0.0846, 0.1805, 0.7593], ["O", "4a", 0.0816, 0.4028, 0.7766], ["O", "4a", 0.1062, 0.7785, 0.58], ["O", "4a", 0.1224, 0.8038, 0.8846], ["O", "4a", 0.1576, 0.062, 0.1807], ["O", "4a", 0.169, 0.3741, 0.1943], ["O", "4a", 0.1845, 0.6931, 0.1271]], "relaxed_in": "r²SCAN", "starting_structure": "a measured one from the Crystallography Open Database"}, "values": {"host_band_gap_eV": 7.45, "stable_charges": [1, 0], "further_charges_may_be_stable": true, "transition_levels": [{"charges": "+1/0", "above_valence_band_eV": null, "below_conduction_band_eV": null}], "formation_energy_with_fermi_level_at_valence_band_top_eV": {"+1": -3.38, "0": null}, "formation_energy_with_fermi_level_in_mid_gap_eV": 0.35, "growth_for_these_energies": {"favours_the_defect": "most", "chemical_potentials_from_elements_at_0_K_eV": {"Na": -2.28}, "in_equilibrium_with": ["elemental P", "solid NaPO₃ from the Materials Project", "solid Ba₂P₂O₇ from the Materials Project"]}, "opposite_growth": {"chemical_potentials_from_elements_at_0_K_eV": {"Na": -4.05}, "in_equilibrium_with": ["O₂ gas at 1000 K and 1 bar", "solid Ba₂P₆O₁₇ from the Materials Project"], "adds_to_formation_energy_eV": 1.77}, "unpaired_electrons": {"+1": 0, "0": 1}}, "ground_state": {"method": "r²SCAN", "program": "our DFT code", "energy_above_hull_meV_per_atom": 0, "magnetic_order": "none"}, "notes_on_the_results": {"notes": ["Aligned by the mean electrostatic potential, HSE06's valence-band top lies 0.85 eV below r²SCAN's, and its conduction-band bottom 0.31 eV above r²SCAN's, whose gap is 6.29 eV with the supercell's settings. Unless it is said below, a deep level stays put while those edges move, so its depth changes by that edge's shift.", "It isn't known whether the defect can turn negative.", "At a charge of +1, it has 7 O at 2.30 to 2.80 Å. At a charge of 0 the defect has the localised electron. 34% of its orbital is on one P, with 56% in all on four O nearby. The P's 4 bonds to O, of 1.48 to 1.61 Å, lengthen by between 0.03 and 0.67 Å. The P moves 0.24 Å relative to those neighbours.", "From its element at 0 K, whatever else that would form, it costs 2.28 eV less.", "The following capture's numbers are only for information, and aren't settled, since the energy of one of its two charges isn't. At a charge of 0 the defect can capture a hole from the valence-band top, which frees 4.93 eV. The atoms then move, by 5.6 amu^½ Å in mass-weighted distance, and give 3.50 eV to phonons, so the emission peaks at 1.43 eV. Of that relaxation, 0.37 eV is the correction for the cell's size, mostly for the ions' polarisation beyond it. The motion and its forces are only those within the cell. By the forces that set off that motion, the phonons' mean energy is 45 meV, and so the Huang–Rhys factor is 77. That makes the band 0.94 eV wide at half its height in the cold, and 1.12 eV at 300 K. The two states' parabolas cross 0.15 eV up, which is the classical barrier to capture without light. Any error in HSE06's gap passes into these energies.", "At a charge of 0 the electron is loosely trapped. In our tests such ones came out up to 1.1 eV deeper than in HSE06, so that charge's energy and levels aren't settled.", "These numbers aren't settled, and are only for information. With the Fermi level at the valence-band top, the formation energy came out at 1.55 eV at a charge of 0. A localised carrier's energy is from an orbital of the distorted cell without it, and moves with its band edge from r²SCAN to HSE06. Counted from the valence-band top, the runs put the level (+1/0) at 4.93 eV.", "O₂ is taken as no richer than at 1000 K and 1 bar, and all else is at 0 K. With the Fermi level less than 3.38 eV above the valence-band top its energy is below zero, so it would form until it had pushed the Fermi level back."], "on_the_method": {"known_error": "This sort of defect wasn't checked systematically, but donors' levels deeper than 0.1 eV were 0.4 eV from measured ones on average, and anion vacancies' 0.6 eV; formation energies were 0.5 eV off for Schottky and Frenkel pairs, nearly all in halides, and a like calculation of neutral oxygen vacancies was 0.8 eV off."}}, "run_times": {"this_property": ["Our DFT code, r²SCAN single point (56 atoms, 12 k-points): 51 s on 4 vCPUs (AMD EPYC).", "Our DFT code, HSE06 single point with band energies (56 atoms, 8 k-points, bands at 2 k-points): 4.3 min on 32 vCPUs (AMD EPYC).", "Our DFT code, r²SCAN single point with band energies (56 atoms, 45 k-points, bands at 4 k-points): 24 s on 16 vCPUs (AMD EPYC).", "Our DFT code, r²SCAN DFPT Γ-point phonons, permittivity and Born charges with their ground state (56 atoms, 12 k-points, further k-points of its own for the field's response): 4.7 min on 16 vCPUs (AMD EPYC).", "pydefect, finite-size charge corrections, 13 runs: 2 to 4 s each on 4 vCPUs (AMD EPYC), summing to 40 s.", "Its runs, timed or not, include those on the perfect crystal, and any on an element, but not those behind its hull of competing phases."]}}